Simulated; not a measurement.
{"formula": "BaAgAs", "space_group": "P6_3/mmc", "property": "point defect", "of": {"defect": "K on Ba's site"}, "method": {"name": "HSE06 supercell at one k-point, with the atoms held where r²SCAN+rVV10 left them after a search in PBEsol, and corrected for its size", "program": "VASP 6.6.1, with our DFT code for the band gap and the permittivities, and pydefect 0.10.1 for the correction"}, "notes": ["Charges from +1 to −1 were calculated, in a supercell of 48 atoms whose images lie 12.0 Å apart. There, at one mean-value k-point, away from Γ, VASP relaxed eight defect structures with PBEsol, and then, with r²SCAN+rVV10, the best at each charge that the defect held. A relaxation stops, often at its first step in the second functional, once it is predicted to gain under 4 meV more in the first or 8 meV in the second, and that gain is counted. One that runs out of steps may have up to 50 meV left. The size correction (after Kumagai and Oba) uses a static permittivity of 20 to 22 by axis, from our DFT code's perturbation theory with r²SCAN. That functional gives this crystal a direct gap of only 0.41 eV, so the permittivity is a rough one, from a coarse k-mesh that avoids the points of high symmetry.", "Only the nearest neighbours are listed, so longer bonds may be left out.", "A shallow level's depth isn't the hybrid's own, since the model takes its mass and permittivity from the study in r²SCAN."], "caution": "Some of these results are doubtful; see the notes after them.", "structure": {"cell": {"a": 4.607, "c": 8.91}, "sites": [["Ba", "2a", 0, 0, 0], ["Ag", "2c", "1/3", "2/3", 0.25], ["As", "2d", "1/3", "2/3", 0.75]], "relaxed_in": "r²SCAN+rVV10", "starting_structure": "a measured one from the Crystallography Open Database"}, "values": {"host_band_gap_eV": 0.69, "stable_charges": [0, -1], "transition_levels": [{"charges": "0/-1", "above_valence_band_eV": 0.0, "below_conduction_band_eV": 0.69, "kind": "shallow acceptor"}]}, "ground_state": {"method": "r²SCAN+rVV10", "program": "our DFT code", "energy_above_hull_meV_per_atom": 0, "magnetic_order": "none"}, "notes_on_the_results": {"notes": ["VASP then ran HSE06 on two of the defect's structures and on the perfect cell, with the atoms held. Those are the states that were stable in r²SCAN or might become so, and the hybrid hasn't tested any other charge. The valence-band top is the perfect cell's highest level, moved by r²SCAN's step from its k-point to the true top, and the gap of 0.7 eV is HSE06's by our DFT code.", "As the Fermi level rises through the gap, the defect's charge goes from 0 to −1. (0/−1) is shallow: no deeper state of its hole was found, and a hydrogen-like model with a calculated band mass of 0.18 free-electron masses binds it by under 0.01 eV. No positive state was found to be stable in the gap.", "Counting from the valence-band top, the study from r²SCAN+rVV10's energies, in the same gap, has (0/−1) shallow, under 0.01 eV from the valence-band top by a hydrogen-like model.", "At a charge of −1, it has 6 Ag at 3.45 Å, 6 As at 3.53 Å and 8 Ba at 4.44 to 4.57 Å, where Ba had 6 Ag at 3.47 Å, 6 As at 3.47 Å and 8 Ba at 4.45 to 4.61 Å.", "In HSE06 some of the charge is in a band at a charge of 0, so that state is left out.", "These further numbers aren't settled. A state at a charge of 0 isn't counted, since some of the charge is in a band. If it is counted, then by HSE06's own states, at 0 and −1, (0/−1) lies 0.30 eV inside the valence band. The energy of so spread a hole depends on the cell. At its one k-point, the perfect crystal's highest filled level lies 0.51 eV below the valence-band top, and the hole gains up to 0.10 eV by exchange with itself.", "The remaining notes are on the crystal's structure and ground state.", "In r²SCAN+rVV10, a gap as narrow as this crystal's is often half the real one, or less."], "on_the_method": {"known_error": "Only two deep acceptors' levels were checked, which were 0.06 and 0.13 eV deeper than measured."}}, "run_times": {"this_property": ["Our DFT code, r²SCAN single point, 2 runs (6 atoms): 6 s (75 k-points) and 8 s (320 k-points) on 4 vCPUs (AMD EPYC).", "Our DFT code, r²SCAN single point with band energies, 2 runs (6 atoms, 196 k-points): 8 s (bands at 3 k-points) and 19 s (bands at 76 k-points) on 4 vCPUs (AMD EPYC).", "Our DFT code, HSE06 single point (6 atoms, 108 k-points): 23 s on 16 vCPUs (Intel Xeon).", "Our DFT code, r²SCAN single point with band energies (6 atoms, 196 k-points, bands at 4 k-points): 10 s on 4 vCPUs (Intel Xeon).", "Our DFT code, r²SCAN DFPT permittivity and Born charges with their ground state (6 atoms, 75 k-points): 5.0 min on 4 vCPUs (Intel Xeon).", "Our DFT code, r²SCAN DFPT Γ-point phonons with their ground state (6 atoms, 75 k-points): 16 min on 4 vCPUs (Intel Xeon).", "pydefect, finite-size charge corrections, 8 runs: 2 to 3 s each on 4 vCPUs, summing to 18 s.", "Its runs, timed or not, include those on the perfect crystal, and the semilocal search for the defect's structures."]}}